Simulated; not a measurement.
{"formula": "Bi2Ge3O9", "space_group": "P6_3/m", "property": "point defect", "of": {"defect": "Cr on Ge's site"}, "method": {"name": "r²SCAN supercell at one k-point, searched from several starting structures in PBEsol, corrected for its size, and set against HSE06's band edges", "program": "VASP 6.6.1, with our DFT code for the band edges and the permittivity, and pydefect 0.10.1 for the correction", "known_error": "Twenty-nine levels of Ti to Cu, nearly all in tetrahedral semiconductors, were 0.2 eV from measured ones on average, but both in gaps of over 3.5 eV were 0.8 too high; formation energies were 0.5 eV off for Schottky and Frenkel pairs, nearly all in halides, and a like calculation of neutral oxygen vacancies was 0.8 eV off."}, "notes": ["Charges from +2 to −2 were calculated, in a supercell of 84 atoms whose images lie 9.9 Å apart. There, at one mean-value k-point, away from Γ, VASP relaxed 24 defect structures with PBEsol, and then, with r²SCAN, the best at each charge that the defect held. A relaxation stops, often at its first step in the second functional, once it is predicted to gain under 4 meV more in the first or 8 meV in the second, and that gain is counted. One that runs out of steps may have up to 50 meV left. The size correction (after Kumagai and Oba) uses a static permittivity of 8.5 to 11.9 by axis.", "The band edges are HSE06's, by our DFT code, 4.5 eV apart. Aligned by the mean electrostatic potential, HSE06's valence-band top lies 0.55 eV below r²SCAN's, and its conduction-band bottom 0.29 eV above r²SCAN's, whose gap is 3.69 eV with the supercell's settings. These values leave out spin–orbit coupling, which narrows the ground state's gap by 0.15 eV. Unless it is said below, a deep level stays put while those edges move, so its depth changes by that edge's shift.", "Only the nearest neighbours are listed, so longer bonds may be left out.", "The remaining notes are on the crystal's structure and ground state.", "With spin–orbit coupling a gap in r²SCAN is usually too narrow, so it needn't be nearer the real one than the gap without."], "caution": "Some of these results are doubtful; see the notes after them.", "values": {"stable_charges": null, "transition_levels": null}, "structure": {"cell": {"a": 7.001, "c": 9.904}, "sites": [["Bi", "4f", "1/3", "2/3", 0.0265], ["Ge", "6h", 0.2915, 0.0745, 0.25], ["O", "6h", 0.0662, 0.7999, 0.25], ["O", "12i", 0.0787, 0.6507, 0.603]], "relaxed_in": "r²SCAN", "starting_structure": "a measured one from the Crystallography Open Database"}, "ground_state": {"method": "r²SCAN", "program": "our DFT code", "energy_above_hull_meV_per_atom": 21, "magnetic_order": "none"}, "notes_on_the_results": {"notes": ["The defect's levels aren't settled, since at a charge of +2 a run didn't finish or didn't settle.", "The study goes on without counting those runs of the defect, so none of the numbers below is settled. That leaves no calculated state at a charge of +2, though one there may be stable. It may lie far lower, so any formation energy below may be far too high, and any charge beyond those that were calculated is a guess. As the Fermi level rises through the gap, the defect's charge goes from +1 to 0, then −1, then −2. (+1/0) lies 1.75 eV above the valence-band top and 2.78 eV below the conduction-band bottom. (0/−1) lies 3.57 eV above the valence-band top and 0.96 eV below the conduction-band bottom. (−1/−2) lies 4.44 eV above the valence-band top and 0.09 eV below the conduction-band bottom.", "At a charge of +1, with one unpaired electron and 86% of the atoms' spin on one Cr, it has 4 O at 1.65 to 1.75 Å, where Ge had 4 O at 1.73 to 1.78 Å. At a charge of 0, with two unpaired electrons and 93% of the atoms' spin on one Cr, it has 4 O at 1.73 to 1.81 Å, where Ge had 4 O at 1.73 to 1.78 Å. At a charge of −1, with three unpaired electrons and 93% of the atoms' spin on one Cr, it has 4 O at 1.81 to 1.96 Å, where Ge had 4 O at 1.73 to 1.78 Å. At a charge of −2, with four unpaired electrons and 91% of the atoms' spin on one Cr, it has 4 O at 1.90 to 2.12 Å, where Ge had 4 O at 1.73 to 1.78 Å, and lies 0.3 Å off the site.", "Formation energy, not settled: 0.50 eV with the Fermi level in mid-gap (−1.25 eV at the valence-band top and −0.55 eV at the conduction-band bottom), under the conditions of growth that favour the defect most, with chemical potentials, counted from the elements at 0 K, of −4.44 eV for Cr and −3.25 eV for Ge, in equilibrium with O₂ gas at 1000 K and 1 bar, solid Bi₄Ge₃O₁₂ from the Materials Project and solid Cr₂O₃ from the Materials Project. Where the energy is below zero, the defect would form until it had moved the Fermi level. These energies put the crystal 21 meV per atom above its competing phases of other formulas, which is within the functional's error, so it is taken as level with them, which narrows the chemical potentials' range or fixes them.", "At a charge of +1 the defect can capture an electron from the conduction-band bottom, which frees 2.78 eV. Its luminescence isn't settled, since its levels aren't, so these numbers are only for information. The atoms then move, by 3.5 amu^½ Å in mass-weighted distance, and give 1.02 eV to phonons, so the emission peaks at 1.75 eV. Of that relaxation, 0.30 eV is the correction for the cell's size, mostly for the ions' polarisation beyond it. The motion and its forces are only those within the cell. By the forces that set off that motion, the phonons' mean energy is 85 meV, and so the Huang–Rhys factor is 12. That makes the band 0.70 eV wide at half its height in the cold, and 0.72 eV at 300 K. The two states' parabolas cross 0.75 eV up, which is the classical barrier to capture without light. Any error in HSE06's gap passes into these energies.", "At a charge of +2 and 0 at least one starting structure didn't settle, or rearranged the whole cell, and is left out. Where Cr has a partly filled d or f shell, its levels are less sure, since r²SCAN misplaces such a shell. That near the conduction-band bottom, and at so high a charge, (−1/−2) may not lie in the gap at all, given the error of the correction for the cell's size.", "The remaining notes are on the crystal's structure and ground state.", "Without spin–orbit coupling, a wide gap in r²SCAN of an oxide of Bi is typically within about 10% of the measured edge of absorption."]}, "run_times": {"this_property": ["Our DFT code, r²SCAN single point, 2 runs (28 atoms): 14 s (48 k-points) and 19 s (108 k-points) on 4 vCPUs.", "Our DFT code, HSE06 single point (28 atoms, 18 k-points): 51 s on 16 vCPUs (AMD EPYC).", "Our DFT code, r²SCAN single point with band energies (28 atoms, 48 k-points, bands at 4 k-points): 9 s on 4 vCPUs (Intel Xeon 6975P-C).", "Our DFT code, r²SCAN DFPT Γ-point phonons, permittivity and Born charges with their ground state (28 atoms, 48 k-points, 48-point k-mesh for the density and further k-points of its own for the field's response): 2.8 min on 4 vCPUs (AMD EPYC 9R05).", "pydefect, finite-size charge corrections, 19 runs: 2 to 3 s each on 4 vCPUs, summing to 44 s.", "Its runs, timed or not, include those on the perfect crystal, and any on an element, but not those behind its hull of competing phases."]}}